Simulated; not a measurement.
{"formula": "HfTiGa2", "space_group": "I4_1md", "property": "plasma frequency and Fermi velocity", "method": {"name": "r²SCAN", "program": "The DFT code and BoltzTraP2 26.3.1", "known_error": "In our tests on 28 metals, its plasma frequencies missed the measured ones by 13% in the median and were mostly too high, most of all in the magnets Fe and FeSn, at 1.7 and 2.6 times the measured."}, "notes": ["BoltzTraP2 interpolated the bands from 4285 irreducible k-points. The sums over the Fermi surface are at 300 K, without spin–orbit coupling, averaged over magnetic domains. The plasma frequency is Drude's, unscreened. All electrons are taken to have one mean free path λ, which isn't calculated. Correlations that make electrons heavier are left out.", "These are the figures of the magnetic order that is given, and can change much with that order."], "caution": "The crystal's structure or ground state is in some doubt; see the notes after the results.", "values": {"plasma_frequency_eV": 1.56, "rms_fermi_velocity_1e5_m_per_s": 2.24, "resistivity_times_mean_free_path_1e-16_ohm_m2": 49.2, "lowest_plasma_frequency_eV": 1.54, "highest_plasma_frequency_eV": 1.6, "resistivity_times_mean_free_path_along_best_axis_1e-16_ohm_m2": 46.6, "resistivity_times_mean_free_path_along_worst_axis_1e-16_ohm_m2": 50.6}, "structure": {"cell": {"a": 3.764, "c": 19.77}, "sites": [["Hf", "4a", 0, 0, 0], ["Ti", "4a", 0, 0, 0.3934], ["Ga", "4a", 0, 0, 0.5315], ["Ga", "4a", 0, 0, 0.8638]], "relaxed_in": "r²SCAN", "starting_structure": "a calculated one from the Open Quantum Materials Database"}, "ground_state": {"method": "r²SCAN", "program": "dft", "energy_above_hull_meV_per_atom": 42, "magnetic_order": "antiferromagnetic"}, "notes_on_the_results": {"notes": ["The plasma frequency is 1.54 eV in the ab plane and 1.60 along c, with a root mean square of 1.56. On their own k-mesh, these sums have 0.33 states per eV and atom at the Fermi level.", "The resistivity times λ is 50.6 × 10⁻¹⁶ Ω m² in the ab plane and 46.6 along c, with a harmonic mean of 49.2.", "The remaining notes are on the crystal's structure and ground state.", "Only some starts reach its moments, and DFT often gives such a metal moments that the real one lacks, so this one's may not be real."]}, "run_times": {"this_property": ["r²SCAN single point with band energies, 15 runs (16 atoms, 400 k-points, spin-polarised): from 2.2 min (bands at 84 k-points) to 5.9 min (bands at 550 k-points) on 16 vCPUs (AMD EPYC), summing to 63 min.", "BoltzTraP2, band interpolation and Boltzmann transport, 4 runs (16 atoms, 16 bands): from 4 s (84 irreducible k-points) to 17 s (1,582 irreducible k-points) on 4 vCPUs (AMD EPYC), summing to 30 s.", "BoltzTraP2, band interpolation and Boltzmann transport (16 atoms, 16 bands, 4,285 irreducible k-points): 48 s on 32 vCPUs (Intel Xeon).", "Together these used 17 vCPU-hours."]}}